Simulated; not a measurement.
{"formula": "Sr2TmNbO6", "space_group": "Imm2", "property": "orbital make-up of the electronic states", "method": {"name": "r²SCAN, with Löwdin's projections of the states", "program": "our DFT code", "known_error": "In our tests on 61 crystals, our DFT code and VASP agreed within 0.05 eV on a centre and 1 point on a share nine times in ten, but another choice of orbitals often changes a share by 10 to 60% of itself, and typically moves a centre by 0.1 eV, or by 0.3 for an early metal's d and 0.7 for a metal's p."}, "notes": ["Our DFT code projects the states on free atoms' orbitals, made orthogonal by Löwdin's method, and our own script averages over energy, so counts and shares are approximate.", "A shell's centre is the mean energy of the middle 80% of its filled states, over all its element's atoms, and its marks are the means around their 10% and 90% points. Its count includes its share of the bonds, so a formally empty shell has one too.", "What a shell has below the lowest energy that is counted, as in the 2s bands of N, O and F, is left out, so its count can be short.", "Energies are from the valence-band top, and states are counted down to −12 eV. A shell may have gaps between its marks, so its centre is a mean and needn't be a level. Weight in a distant band can pull a mark far out, and the centre too.", "The shares of the highest filled and the lowest empty state are means over any states that are degenerate with them. Those within 0.3 eV can differ, since a flatter band nearby can outweigh that state.", "The rest of the states lies in shells that aren't named, such as most elements' outer s, or in no orbital, as between the atoms. Most metals' empty p shells aren't projected on, so their neighbours' counts and shares take in part of that weight.", "The empty d shell of Sr is projected on for the shares, and not for the counts.", "The d shells of Sr and Tm are wide enough to take in part of the neighbours' states, so their weight in the filled states can be too high.", "The remaining notes are on the crystal's structure and ground state.", "Tm is calculated as trivalent, with its 4f electrons held in the core, so their moment and levels are left out. Its PAW file is pslibrary's, regenerated with an added f projector that was set by agreement with VASP.", "Tm's empty 4f level may really lie below the conduction band, and narrow the gap.", "The gap in r²SCAN is usually too narrow, unless a real 4f level lies inside it."], "structure": {"cell": {"a": 5.847, "b": 8.267, "c": 5.883}, "sites": [["Sr", "4d", 0, 0.2506, 0], ["Tm", "2a", 0, 0, 0.4759], ["Nb", "2b", 0, 0.5, 0.4731], ["O", "4c", 0.2538, 0, 0.1974], ["O", "4c", 0.2684, 0, 0.7201], ["O", "4d", 0, 0.2611, 0.4546]], "relaxed_in": "r²SCAN", "starting_structure": "a calculated one from the Materials Project"}, "values": {"filled_shells": {"Tm 5d": {"electrons_per_atom": 1.3, "centre_eV": -2.61, "lower_mark_eV": -4.0, "upper_mark_eV": -1.1}, "Nb 4d": {"electrons_per_atom": 2.5, "centre_eV": -3.58, "lower_mark_eV": -4.1, "upper_mark_eV": -2.7}, "O 2p": {"electrons_per_atom": 5.0, "centre_eV": -1.9, "lower_mark_eV": -3.8, "upper_mark_eV": -0.5}}, "shares_within_0.3_eV_of_the_valence_band_top_percent": {"O 2p": 97, "Sr 4d": 2, "the rest": 1}, "shares_within_0.3_eV_of_the_conduction_band_bottom_percent": {"Nb 4d": 63, "Tm 5d": 18, "O 2p": 10, "Sr 4d": 7, "the rest": 3}, "shares_of_the_highest_filled_state_percent": {"O 2p": 99, "the rest": 1}, "shares_of_the_lowest_empty_state_percent": {"Nb 4d": 59, "Tm 5d": 24, "O 2p": 9, "Sr 4d": 7, "the rest": 2}}, "ground_state": {"method": "r²SCAN", "program": "our DFT code", "energy_above_hull_meV_per_atom": 53, "magnetic_order_without_4f_moments": "none"}, "notes_on_the_results": {"notes": ["The remaining notes are on the crystal's structure and ground state.", "The crystal's relaxation began in space group Pnn2 with 20 atoms in the primitive cell, and ended within 0.03 Å of the higher symmetry of space group Imm2.", "The crystal lies 53 meV per atom above another structure of this formula, one built by analogy with a form of Sr₂LuNbO₆, in space group P2_1/c."]}, "run_times": {"this_property": ["Our DFT code, r²SCAN single point with density of states, 2 runs (10 atoms, 6×6×6 k-mesh, 12×12×12 k-mesh for the density of states): 24 to 32 s each on 16 vCPUs (AMD EPYC).", "Of these, the runs added for the analysis of the shells (methods run: r²SCAN) used 8.5 vCPU-minutes.", "Of these, the runs added for the analysis of the band edges (methods run: r²SCAN) used 6.4 vCPU-minutes.", "A calculation may also rest on runs that weren't added for it."]}}